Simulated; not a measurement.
{"step": "CHCHCO* + O* → CCHCO* + OH*", "face": "Ru(0001)", "about": "Part of a network of reactions for the thermal atomic layer deposition of Ru on itself. The slab was cut from the crystal at rev-vdW-DF2's lattice (a = 2.711, c = 4.276 Å), and is 6.4 Å thick, with its lowest 50% of atoms held. In rev-vdW-DF2's tests of this slab with Cl, CO and an adatom, a finer k-mesh than the energies' moved an energy of adsorption by up to 0.01 eV (0.5%), a wider cell (where the site was the same) by 0.01 eV (0.6%), and more held layers by 0.07 eV (3.3%), where the percentages are of those energies' mean size.", "method": "Plane-wave PAW DFT in our DFT code. rev-vdW-DF2 made the structures and vibrations, from starts that learned potentials proposed, and r²SCAN+rVV10, optB88-vdW and RPBE are single points on those structures. optB88-vdW is close kin to rev-vdW-DF2, so their agreement shows little, and RPBE has no dispersion, so it binds large fragments too weakly. A star marks what is adsorbed. Each fragment is alone in its cell on a clean face, where a film that grows is crowded and rough. Energies are electronic, with no zero-point energy unless they say so. The slab is Ru64, with its lowest 32 atoms held, in a cell of 1.02 nm² by 22.5 Å, with a dipole correction. Its k-mesh is 2×2 shifted for structures and 3×3 shifted for energies, which are extrapolated from a Gaussian smearing of 0.2 eV. Each energy had a search for lower electronic states. rev-vdW-DF2's also tested for a magnet, and the other methods have spin only where it found one. Wavenumbers are with the slab held still, so by the reduced mass the stretch of a bond to one of its atoms is too low, by up to about half where that atom is much the lighter. Reactants and products are each at their lowest found, and apart, from runs that aren't among those timed here. Atoms count as bonded within 1.22 times the sum of their covalent radii plus 0.1 Å, and hollows of different stacking aren't told apart.", "search": "The learned potential PET-MAD began 18 scans and 40 guesses with the bonds half made, and refined the lowest, which it also tried at 24 other places. Another learned potential climbed from 32 copies of the lowest tops. DFT tried 2 of the lowest paths, and a lower one may exist. Moves between sites and conformers are taken to be faster than the step. One calculator jumped between all these structures, which is the likely cause of any warning on its trajectory's energy.", "known_errors": ["Against 15 barriers of small molecules on Ru, Rh, Ir and NiAl, derived from measurements (three are those of functionals that match molecular beams, one of them RPBE), the mean absolute error was 0.41 eV (46% of the mean size) in rev-vdW-DF2, 0.50 (55%) in r²SCAN+rVV10, 0.35 (39%) in optB88-vdW and 0.16 (18%) in RPBE. On average rev-vdW-DF2 put the 7 from the gas 0.56 eV (77%) too low, the 5 splittings on the surface 0.29 eV (31%) too low and the 3 recombinations 0.28 eV (22%) too high. In rev-vdW-DF2, 29 differences between them of over 0.2 eV (0.87 on average) were 58% off, and 86% had the right sign. So rev-vdW-DF2 missed our pass mark (0.2 eV and 25%, with differences under 50% off and 85% right in sign). RPBE met it. Trends between faces are barely tested. No measured case had a halogen, a precursor or a large ligand, or was on Mo or a silicide.", "A random 162 steps were searched again on PET-MAD alone, about three times as hard and from another seed. In rev-vdW-DF2 its top was over 0.1 eV lower (about 14% of a typical barrier) in 24, and that much higher in 11. Only 10 of the lower ones were converged saddles that lead to the products, and those were at most 0.5 eV lower.", "As a test of the program alone, VASP made r²SCAN+rVV10 single points on the same structures for 1099 steps of smaller fragments without spin. Its barriers differed from our DFT code's by a mean 0.004 eV (0.6% of their mean size), and by at most 0.03."], "outcome": "The top is a saddle that was converged on DFT's forces, with a negative curvature along its mode. DFT relaxations from its two sides gave the structures before and after it. Those could stop at 0.05 eV/Å, so either may be a shelf and no true minimum.", "top_above_the_reactants_eV": {"rev-vdW-DF2": 1.54, "r²SCAN+rVV10": 1.66, "optB88-vdW": 1.6, "RPBE": 1.54, "range": "0.12 eV, 8% of their mean size (0.12 eV without RPBE)"}, "reaction_energy_eV": {"rev-vdW-DF2": 0.53, "r²SCAN+rVV10": 0.57, "optB88-vdW": 0.55, "RPBE": 0.5, "range": "0.07 eV, 13% of their mean size (0.04 eV without RPBE)", "signs": "agree"}, "rates": {"about": "By transition-state theory, at kT/h over the highest in free energy of the top and the two sides, with no tunnelling, diffusion or count of equivalent paths. Where two fragments meet, a constant is per site, and is to be multiplied by both coverages. The adsorbate's atoms vibrate harmonically on a rigid slab, with imaginary modes and those under 50 cm⁻¹ raised to that, which understates the entropy of what is loosely bound.", "°C": [200, 300, 400], "forward": {"rev-vdW-DF2_zero_point_change_to_the_top_eV": -0.15, "rev-vdW-DF2_prefactor_over_the_top_at_300_°C_per_s": "1.1e+13", "log10_rate_constant_per_s": {"rev-vdW-DF2": [-1.9, 0.8, 2.7], "r²SCAN+rVV10": [-3.2, -0.3, 1.7], "optB88-vdW": [-2.5, 0.3, 2.2], "RPBE": [-1.9, 0.8, 2.7], "range": [1.3, 1.1, 1.0], "range_without_RPBE": [1.3, 1.1, 1.0]}}, "backward": {"rev-vdW-DF2_zero_point_change_to_the_top_eV": -0.14, "rev-vdW-DF2_prefactor_over_the_top_at_300_°C_per_s": "4.7e+12", "log10_rate_constant_per_s": {"rev-vdW-DF2": [3.3, 5.0, 6.1], "r²SCAN+rVV10": [2.4, 4.2, 5.5], "optB88-vdW": [2.9, 4.6, 5.8], "RPBE": [3.1, 4.8, 6.0], "range": [0.9, 0.8, 0.6], "range_without_RPBE": [0.9, 0.8, 0.6]}}}, "in_rev-vdW-DF2": {"apart": {"CHCHCO*": "C to 3 Ru (×2); C to 1 Ru; O to 1 Ru", "O*": "O to 3 Ru", "CCHCO*": "C to 3 Ru (×2); C to 1 Ru; O to 1 Ru", "OH*": "O to 3 Ru"}, "along_the_path": {"before": {"eV_against_the_top_on_the_structures_mesh": -1.36, "parting_C1–H2_Å": 1.1, "forming_H2–O7_Å": 2.39, "bonded": "C to 2 Ru; C to 1 Ru; C to 3 Ru; O to 1 Ru; O to 3 Ru"}, "top": {"eV_against_the_top_on_the_structures_mesh": 0.0, "parting_C1–H2_Å": 1.51, "forming_H2–O7_Å": 1.27, "bonded": "C to 3 Ru (×2); H to 1 Ru; C to 1 Ru; O to 1 Ru; O to 3 Ru"}, "after": {"eV_against_the_top_on_the_structures_mesh": -0.83, "parting_C1–H2_Å": 3.22, "forming_H2–O7_Å": 0.97, "bonded": "C to 3 Ru (×2); C to 1 Ru; O to 1 Ru; O to 3 Ru"}}, "at_the_top": {"bonds_to_the_slab_Å": {"C1–Ru(s)": [2.0, 2.17, 2.17], "H2–Ru(s)": [1.97], "C3–Ru(s)": [2.2], "C5–Ru(s)": [2.09, 2.26, 2.47], "O6–Ru(s)": [2.11], "O7–Ru(s)": [2.04, 2.15, 2.2]}, "own_bonds_Å": {"C1–C3": 1.44, "C3–H4": 1.1, "C3–C5": 1.46, "C5–O6": 1.31}, "bader_charge_e": -1.65, "bader_charges_e": {"C1": -0.55, "H2": 0.41, "C3": -0.08, "H4": 0.08, "C5": 0.44, "O6": -1.01, "O7": -0.93}, "work_function_eV": {"clean": 5.3, "with_it": 5.25}, "d_band_centre_of_the_bonded_atoms_when_clean_eV": -1.46, "largest_move_of_a_slab_atom_Å": 0.13, "wavenumbers_cm-1": "1633i 179 211 266 299 323 335 396 441 445 468 552 612 808 859 1020 1118 1222 1254 1369 3031", "structure_Å": "C1 0.00 0.00 1.40; H2 0.65 1.30 1.81; C3 -0.97 -0.78 2.12; H4 -1.58 -0.38 2.94; C5 -1.20 -2.14 1.65; O6 -2.22 -2.84 2.06; O7 1.31 2.33 1.47; Ru(s) 1.30 -0.72 0.06; Ru(s) -0.20 1.71 0.07; Ru(s) -1.54 -0.62 0.01; Ru(s) -2.88 -3.03 0.06; Ru(s) -0.12 -3.00 0.08; Ru(s) 2.63 1.68 0.06; Ru(s) 1.18 4.01 0.05"}}, "run_times": ["a search for a fragment's poses with the learned potential PET-MAD (70 atoms): 287 s on 16 vCPUs (AMD EPYC).", "a search for a step's saddles with the learned potential PET-MAD (71 atoms): 1,336 s on 16 vCPUs (Intel Xeon).", "rev-vdW-DF2 search for a saddle and its ends in our DFT code, with the learned potential PET-MAD choosing the steps (71 atoms): 1,022 s on 16 vCPUs (Intel Xeon).", "rev-vdW-DF2 relaxation of a slab in our DFT code (64 atoms): 29 s on 16 vCPUs (AMD EPYC).", "rev-vdW-DF2 single point on a slab in our DFT code, with a search for lower electronic states, 3 runs (64 to 71 atoms): 16 to 1,406 s each on 16 vCPUs (AMD EPYC, Intel Xeon).", "r²SCAN+rVV10 single point on a slab in our DFT code, with a search for lower electronic states, 2 runs (64 to 71 atoms): 130 to 306 s each on 16 vCPUs (AMD EPYC, Intel Xeon).", "optB88-vdW single point on a slab in our DFT code, with a search for lower electronic states, 2 runs (64 to 71 atoms): 32 to 49 s each on 16 vCPUs (AMD EPYC).", "RPBE single point on a slab in our DFT code, with a search for lower electronic states, 2 runs (64 to 71 atoms): 24 to 127 s each on 16 vCPUs (AMD EPYC, Intel Xeon).", "searches for saddles and their ends with a learned potential, and not DFT (71 atoms): 15 s on one shared H100.", "rev-vdW-DF2 force constants of an adsorbate by finite differences in our DFT code, 2 runs (71 atoms): 362 to 879 s each on 16 vCPUs (AMD EPYC, Intel Xeon)."]}